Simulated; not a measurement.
{"formula": "SrSnSe2", "space_group": "Cm", "property": "relaxed structure and formation energy", "method": {"name": "r²SCAN+rVV10", "program": "dft", "known_error": "On compounds with a large volume per atom in our tests, it missed measured formation enthalpies by 0.06 eV per atom and volumes by 1.7% on average. Its competing phases and elements may have used any of our builds. Put on one zero, their energies agreed within 0.13 meV per atom in nine of ten, but about one magnetic run in fifty ended in another state."}, "notes": ["The values with spin–orbit coupling rest on a further run, with no atom moved. All the others leave it out.", "The hull is built from a list of measured and predicted phases of these elements, in the same method. Most of those were relaxed by a learned potential and then loosely by DFT, which in a few left the potential's cell as it was.", "A label such as Se1 counts that element's sites, in the structure's order.", "The formation energy is relative to fcc Sr (ferromagnetic in r²SCAN+rVV10, unlike the real metal; the moments lower that metal by about 8 meV per Sr atom), grey Sn and trigonal Se.", "Our list of phases has no other structure of this formula, so none was compared."], "caution": "Some of these results are doubtful; see the notes after them.", "values": {"formation_energy_eV_per_atom": -1.415, "energy_above_hull_meV_per_atom": 18, "cohesive_energy_eV_per_atom": 4.12, "band_gap_eV": 0.55, "gap_is_direct": true, "least_direct_gap_eV": 0.55, "density_g_per_cm3": 5.14, "volume_Å3_per_atom": 29.39, "magnetic_order": "none", "formation_energy_with_spin_orbit_eV_per_atom": -1.409, "band_gap_with_spin_orbit_eV": 0.48, "least_direct_gap_with_spin_orbit_eV": 0.49, "dimensions_of_bonding": 3, "is_polar": true, "nearest_neighbours_Å": {"Sn–Se": 2.79, "Sr–Se": 3.07}, "neighbours": {"Sr": "6 Se at 3.07 to 3.12 Å [SrSe₆ octahedron, angles 83 to 97°]", "Sn": "6 Se at 2.79 to 3.40 Å", "Se1": "4 Sn (1 at 2.80, 2 at 3.08 and 1 at 3.39 Å) and 2 Sr at 3.09 and 3.12 Å", "Se2": "2 Sn at 2.79 and 3.40 Å and 4 Sr (2 at 3.07, 1 at 3.09 and 1 at 3.11 Å)"}, "lowest_mixture_of_other_formulas": [{"formula": "SnSe", "space_group": "Pnma", "share_of_atoms": 0.5, "formation_energy_eV_per_atom": -0.478, "structure_is_from": "the Materials Project"}, {"formula": "SrSe", "space_group": "Fm-3m", "share_of_atoms": 0.5, "formation_energy_eV_per_atom": -2.388, "structure_is_from": "the Materials Project"}], "energy_above_that_mixture_meV_per_atom": 18}, "structure": {"cell": {"a": 6.189, "b": 6.137, "c": 6.192, "beta": 89.62}, "sites": [["Sr", "2a", 0, 0, 0], ["Sn", "2a", 0.4827, 0, 0.5201], ["Se", "2a", 0.0305, 0, 0.5023], ["Se", "2a", 0.4986, 0, 0.9703]], "relaxed_in": "r²SCAN+rVV10", "before_relaxation": {"source": "a calculated one from the Alexandria database", "space_group": "Cm", "cell": {"a": 6.241, "b": 6.19, "c": 6.231, "beta": 90.03}, "sites": [["Sr", "2a", 0, 0, 0], ["Sn", "2a", 0.4809, 0, 0.5198], ["Se", "2a", 0.0238, 0, 0.5023], ["Se", "2a", 0.4981, 0, 0.9788]]}}, "notes_on_the_results": {"notes": ["A learned potential took the relaxation's first steps, and DFT finished it. Its relaxation looked for no distortion of lower symmetry, except any that an order of spins or orbitals brings. A separate calculation of its harmonic phonons, in the same method, gave an imaginary mode. That may mean that the crystal would distort at 0 K. These values are for the structure as given.", "With a gap as narrow as this crystal's, r²SCAN+rVV10 can put the wrong valley lowest, as it does in Ge.", "Through its 6 Se, Sr shares edges with 4 Sr and 8 Sn, and corners with 6 Sr (Sr–Se–Sr 173°). Through its 6 Se, Sn shares edges with 8 Sr and 4 Sn, and corners with 6 Sn (Sn–Se–Sn 168 to 176°).", "The relaxed crystal is itself among the listed phases, one from Alexandria.", "No moments survive from a start with parallel spins.", "The band gap is direct, at the zone-boundary point k = (0.5, 0.5, 0.5). Here k is in the reciprocal axes of the conventional cell.", "At its size, the gap in r²SCAN+rVV10 is typically 20 to 40% too narrow, by our tests, and can be under half the real one."]}, "run_times": {"relaxation_and_ground_state": ["The learned potential PET-MAD, first guess at the structure, which DFT may not use (4 atoms): 14 s on 4 vCPUs (Intel Xeon).", "r²SCAN+rVV10 single point, 3 runs (4 atoms): from 7 s (96 k-points) to 15 s (300 k-points) on 4 vCPUs (AMD EPYC), summing to 31 s.", "r²SCAN+rVV10 relaxation (4 atoms, 72 k-points, 5 steps): 12 s on 4 vCPUs (AMD EPYC).", "r²SCAN+rVV10 single point with band energies, 2 runs (4 atoms, 192 k-points): 9 s (bands at 7 k-points) and 19 s (bands at 242 k-points) on 4 vCPUs (AMD EPYC).", "r²SCAN+rVV10+SOC single point with band energies, 2 runs (4 atoms, 96 k-points): 21 s (bands at 10 k-points) and 72 s (with a search for the band edges over many further k-points) on 4 vCPUs.", "Together these used 12 vCPU-minutes."]}}